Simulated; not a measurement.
{"material": "amorphous SiO₂/largely crystalline HfO₂ with an oxide layer of 50% Ce and 50% Sc", "family": "dipole layers between amorphous silica and largely crystalline hafnia", "design": {"dopant": "Sc", "codopant": "Ce", "share": 50}, "added_cations_1e14_per_cm2": {"Ce": 3.63, "Sc": 3.63}, "method": "Learned potentials made this structure. NEP89 quenched the two films, and PET-MAD relaxed them, and then, with every mass set to 25 u, melted the middle of the stack at 5000 K, held it at 3200 K for 4.5 ps, cooled it to 1400 K in 9 ps and then to 100 K, and relaxed it. r²SCAN at 500 eV (PAW, Γ point, dipole correction) then relaxed it for up to 12 steps, towards 0.12 eV/Å. Atoms tagged 0 stayed where the potentials put them, and those tagged 2 moved as one body. The undoped stacks' and crystalline oxides' values were calculated beforehand in the DFT code, with the same PAW files. A threshold shift is the vacuum step of a blank, which is the same stack with a layer of HfO₂, less this stack's.", "check_against_measurements": "This method missed its check: for six elements, differences between mean shifts were 0.32 V off, where 0.25 was allowed and predicting no change gives 0.44. That supports a large change's direction, and not its size. The other quantities are unchecked. No measured shift was compared for Ce. Measured with Sc alone, in other stacks: −0.05 V for a whole film of its oxide, with fixed charge taken out (Adachi et al., ECS Transactions 11(4), 157, 2007).", "limits": "There is no silicon channel, gate metal or fixed charge, and the layer was put at the interface by hand. The potentials have no explicit long-range electrostatics. PET-MAD's energies favour large dipoles more than r²SCAN's do, so it probably exaggerates differences between layers. The slab's free faces can set its gap. The melt's height is fixed by an assumed volume for each oxide, which the added thickness mostly repeats.", "note": "This is one small glass. Its step scatters from glass to glass by 0.6 to 1.2 V, depending on the layer, so only the mean of many is a prediction. A state's shares are as the DFT code divides it among the atoms, and another division would give other shares.", "zero_of_the_shifts": "The blank only adds HfO₂ to HfO₂, which should shift nothing, yet its vacuum step lies 0.26 ± 0.05 V from that of the stack with no layer, for an unknown cause. So the zero of these shifts is unsure by about that much, and those from the blank were mostly more negative than the measured ones.", "threshold_shift_of_all_cells_V": {"mean": -0.417, "standard_error": 0.062, "cells": 126, "mean_from_the_stack_with_no_layer": -0.152}, "r2SCAN": {"vacuum_step_hafnia_less_silica_eV": -1.14, "slab_gap_eV": 1.851, "highest_filled_state_shares": {"O": 0.95, "Si": 0.0, "Hf": 0.04, "Sc": 0.0, "Ce": 0.0}, "lowest_empty_state_shares": {"O": 0.03, "Si": 0.0, "Hf": 0.0, "Sc": 0.0, "Ce": 0.97}, "threshold_shift_V": -0.784, "largest_force_left_eV_per_angstrom": 0.106, "dopants": {"Ce": {"effective_coordination_number": 4.47, "oxygen_bond_angstrom": 2.172, "share_of_its_oxygens_on_Si": 0.39, "share_of_its_oxygens_on_Hf": 0.61}, "Sc": {"effective_coordination_number": 5.15, "oxygen_bond_angstrom": 2.075, "share_of_its_oxygens_on_Si": 0.41, "share_of_its_oxygens_on_Hf": 0.53}}, "Si_O_Si_bridges": 41, "oxygens_on_one_Si": 14, "O_O_bonds": 0}, "structure_from_the_learned_potentials": {"cell_angstrom": [10.5, 10.5, 29.0], "elements": "O O O O O Si O Si O O O O Si O Si O Si O Si O O O O Si O Si Si Si O Si O O O Si O Si Si O Si Si O O Si O O Si O Si O O O O O O O Si Si O O O O Si O O O O O O Si O O Si O O O O Hf O Hf Hf Hf Hf O O O O O O O Hf O O O O O O Hf O Hf Hf O O O O O O Hf O O O O Hf O Hf O O O Hf O Hf O O O O Hf O O O O O Hf Hf Hf O O Hf Hf O O Hf O Hf Hf Hf Sc O Sc Sc O O Ce Ce O O O Ce O O O O O O Ce Sc O O", "tags": "1110100010101001100111111110100100011111110100100011001110100000010000101121112222212122212111212212111121221121212122222211221222121111121121121111111111111111111111", "positions_angstrom": [[6.248, 2.659, 10.341], [2.676, 7.801, 9.882], [5.124, 7.343, 10.753], [7.817, 4.798, 7.898], [3.207, 8.083, 14.725], [1.522, 1.25, 6.147], [5.402, 3.393, 7.641], [4.64, 0.647, 6.278], [5.145, 6.017, 13.755], [2.52, 8.545, 5.327], [4.382, 4.574, 9.679], [1.077, 5.396, 6.628], [4.244, 0.601, 9.31], [9.558, 6.74, 7.859], [8.636, 4.002, 6.741], [9.348, 1.046, 9.102], [3.578, 7.604, 11.244], [3.071, 0.876, 6.033], [10.462, 2.067, 8.5], [5.359, 1.284, 12.342], [3.557, 8.998, 12.144], [7.54, 6.798, 9.583], [7.685, 0.537, 11.274], [10.469, 3.55, 13.612], [0.284, 4.1, 12.105], [3.916, 2.118, 11.975], [3.101, 9.328, 13.669], [1.106, 8.886, 6.044], [6.493, 5.117, 11.25], [4.436, 5.568, 5.646], [0.708, 10.421, 5.584], [0.597, 2.973, 9.694], [4.964, 9.688, 5.644], [10.241, 6.297, 6.439], [1.336, 2.779, 5.541], [6.795, 8.127, 16.323], [5.425, 4.014, 10.791], [10.26, 0.308, 11.445], [6.245, 1.148, 10.959], [9.109, 1.105, 10.714], [0.266, 1.965, 13.984], [9.522, 5.086, 9.958], [2.011, 4.146, 6.174], [3.707, 1.778, 10.358], [1.316, 8.785, 7.671], [4.153, 4.334, 8.125], [7.141, 1.903, 15.4], [5.995, 3.208, 6.116], [0.04, 7.7, 5.661], [4.352, 5.691, 7.266], [2.902, 6.493, 12.19], [7.565, 0.294, 18.26], [7.597, 3.036, 6.011], [9.241, 5.176, 5.772], [2.913, 10.25, 9.147], [10.098, 3.778, 10.7], [6.628, 6.748, 10.937], [9.753, 3.099, 7.482], [7.38, 7.285, 12.249], [5.626, 4.54, 5.252], [3.855, 8.33, 7.566], [4.02, 8.399, 5.936], [4.667, 7.1, 5.2], [5.421, 1.825, 5.512], [1.115, 1.322, 7.692], [5.51, 10.494, 10.119], [2.792, 3.655, 7.527], [5.012, 0.698, 7.862], [2.661, 8.774, 8.588], [3.067, 4.83, 5.132], [4.452, 3.658, 12.04], [8.626, 5.834, 8.827], [6.07, 9.539, 15.977], [7.459, 2.861, 18.03], [2.258, 1.96, 23.867], [8.501, 10.187, 14.01], [3.984, 9.33, 19.76], [7.952, 7.609, 15.355], [7.508, 8.358, 23.44], [2.256, 5.771, 22.345], [0.507, 8.359, 23.443], [0.508, 3.107, 23.442], [7.508, 6.884, 22.052], [9.229, 0.234, 20.238], [0.507, 9.609, 21.858], [7.338, 5.524, 18.219], [0.508, 1.636, 22.052], [5.758, 7.212, 23.866], [0.508, 4.359, 21.86], [5.62, 6.668, 18.486], [9.255, 9.652, 23.813], [4.016, 5.419, 18.37], [2.239, 5.448, 20.229], [1.598, 9.952, 13.792], [9.256, 1.96, 23.866], [9.309, 2.936, 19.85], [4.008, 8.357, 23.443], [7.506, 1.635, 22.052], [8.14, 3.52, 16.134], [5.757, 5.771, 22.344], [2.051, 2.602, 16.439], [2.006, 2.936, 19.45], [5.772, 5.468, 20.231], [3.816, 8.002, 18.053], [2.257, 7.211, 23.868], [5.746, 8.183, 19.844], [5.756, 0.522, 22.342], [9.257, 7.21, 23.868], [5.771, 0.208, 20.24], [4.281, 0.04, 18.124], [4.005, 4.357, 21.861], [0.522, 9.363, 19.661], [7.507, 9.608, 21.856], [2.272, 6.667, 18.47], [4.005, 9.607, 21.859], [4.141, 2.556, 18.225], [2.255, 9.652, 23.816], [2.256, 0.522, 22.343], [0.507, 6.885, 22.053], [9.257, 0.523, 22.341], [5.757, 1.962, 23.867], [5.756, 4.403, 23.818], [0.637, 7.918, 18.032], [2.262, 5.807, 16.384], [7.507, 3.107, 23.443], [4.007, 1.635, 22.053], [2.228, 8.181, 19.97], [4.007, 6.884, 22.056], [7.505, 4.358, 21.859], [2.254, 4.402, 23.819], [7.456, 4.169, 19.741], [9.257, 5.772, 22.343], [7.494, 9.4, 19.719], [7.371, 8.154, 17.874], [5.572, 7.08, 16.437], [2.5, 1.299, 18.088], [3.977, 3.948, 19.718], [9.257, 4.401, 23.816], [2.385, 0.239, 20.055], [9.198, 1.467, 18.491], [5.758, 9.653, 23.815], [0.466, 4.112, 19.898], [0.883, 4.28, 16.429], [4.007, 3.107, 23.444], [3.971, 9.289, 16.379], [9.238, 5.472, 20.156], [10.287, 0.11, 13.342], [2.217, 1.292, 14.853], [1.092, 4.419, 14.431], [9.908, 2.718, 16.987], [7.309, 5.932, 13.996], [9.281, 6.707, 18.031], [8.949, 2.693, 11.076], [2.412, 0.038, 16.454], [8.954, 3.882, 14.104], [3.25, 5.863, 14.252], [0.651, 5.243, 18.267], [4.067, 10.431, 14.421], [6.715, 4.698, 15.462], [9.226, 8.274, 19.714], [5.807, 2.974, 20.051], [9.46, 5.22, 16.356], [6.649, 0.352, 14.264], [5.83, 1.518, 18.638], [2.8, 1.932, 13.04], [0.457, 0.434, 18.323]]}, "structure_after_r2SCAN": {"cell_angstrom": [10.5, 10.5, 29.0], "elements": "O O O O O Si O Si O O O O Si O Si O Si O Si O O O O Si O Si Si Si O Si O O O Si O Si Si O Si Si O O Si O O Si O Si O O O O O O O Si Si O O O O Si O O O O O O Si O O Si O O O O Hf O Hf Hf Hf Hf O O O O O O O Hf O O O O O O Hf O Hf Hf O O O O O O Hf O O O O Hf O Hf O O O Hf O Hf O O O O Hf O O O O O Hf Hf Hf O O Hf Hf O O Hf O Hf Hf Hf Sc O Sc Sc O O Ce Ce O O O Ce O O O O O O Ce Sc O O", "tags": "1110100010101001100111111110100100011111110100100011001110100000010000101121112222212122212111212212111121221121212122222211221222121111121121121111111111111111111111", "positions_angstrom": [[6.328, 2.571, 10.276], [2.717, 7.804, 9.894], [5.174, 7.252, 10.724], [7.817, 4.798, 7.898], [3.521, 7.944, 14.733], [1.522, 1.25, 6.147], [5.402, 3.393, 7.641], [4.64, 0.647, 6.278], [5.359, 5.736, 13.794], [2.52, 8.545, 5.327], [4.404, 4.505, 9.686], [1.077, 5.396, 6.628], [4.296, 0.557, 9.332], [9.558, 6.74, 7.859], [8.636, 4.002, 6.741], [9.368, 1.044, 9.118], [3.65, 7.555, 11.23], [3.071, 0.876, 6.033], [10.462, 2.067, 8.5], [5.545, 1.215, 12.341], [3.721, 8.929, 12.152], [7.587, 6.827, 9.587], [7.798, 0.46, 11.27], [10.708, 3.454, 13.621], [0.406, 4.065, 12.108], [4.103, 2.046, 12.038], [3.391, 9.214, 13.716], [1.106, 8.886, 6.044], [6.602, 5.04, 11.13], [4.436, 5.568, 5.646], [0.708, 10.421, 5.584], [0.612, 2.973, 9.684], [4.964, 9.688, 5.644], [10.241, 6.297, 6.439], [1.336, 2.779, 5.541], [7.247, 8.018, 16.336], [5.516, 3.939, 10.733], [10.419, 0.313, 11.417], [6.361, 1.068, 10.92], [9.212, 1.075, 10.739], [0.519, 1.87, 13.955], [9.509, 5.056, 9.976], [2.011, 4.146, 6.174], [3.788, 1.688, 10.444], [1.316, 8.785, 7.671], [4.153, 4.334, 8.125], [7.443, 1.804, 15.375], [5.995, 3.208, 6.116], [0.04, 7.7, 5.661], [4.352, 5.691, 7.266], [3.009, 6.448, 12.207], [8.013, 0.069, 18.313], [7.597, 3.036, 6.011], [9.241, 5.176, 5.772], [2.941, 10.243, 9.151], [10.143, 3.769, 10.723], [6.681, 6.688, 10.938], [9.753, 3.099, 7.482], [7.403, 7.199, 12.275], [5.626, 4.54, 5.252], [3.855, 8.33, 7.566], [4.02, 8.399, 5.936], [4.667, 7.1, 5.2], [5.421, 1.825, 5.512], [1.115, 1.322, 7.692], [5.589, 10.427, 10.092], [2.792, 3.655, 7.527], [5.012, 0.698, 7.862], [2.661, 8.774, 8.588], [3.067, 4.83, 5.132], [4.619, 3.588, 12.035], [8.626, 5.834, 8.827], [6.515, 9.44, 16.006], [7.865, 2.636, 18.078], [2.709, 1.667, 23.922], [8.816, 10.133, 13.963], [4.434, 9.072, 19.811], [8.315, 7.477, 15.283], [7.958, 8.064, 23.495], [2.707, 5.478, 22.4], [0.958, 8.065, 23.498], [0.958, 2.814, 23.497], [7.958, 6.591, 22.107], [9.686, -0.026, 20.272], [0.957, 9.316, 21.913], [7.764, 5.297, 18.279], [0.959, 1.343, 22.108], [6.209, 6.919, 23.921], [0.959, 4.066, 21.915], [6.049, 6.43, 18.47], [9.706, 9.358, 23.868], [4.443, 5.188, 18.381], [2.694, 5.185, 20.283], [1.898, 9.865, 13.878], [9.707, 1.667, 23.921], [9.764, 2.687, 19.859], [4.459, 8.064, 23.498], [7.957, 1.342, 22.107], [8.465, 3.376, 16.196], [6.207, 5.478, 22.399], [2.42, 2.427, 16.535], [2.45, 2.672, 19.529], [6.18, 5.204, 20.254], [4.221, 7.778, 18.093], [2.708, 6.918, 23.924], [6.201, 7.914, 19.844], [6.207, 0.229, 22.397], [9.708, 6.917, 23.923], [6.216, -0.068, 20.289], [4.725, -0.2, 18.178], [4.456, 4.064, 21.916], [0.967, 9.128, 19.716], [7.957, 9.315, 21.911], [2.704, 6.443, 18.546], [4.456, 9.314, 21.914], [4.588, 2.332, 18.284], [2.705, 9.359, 23.872], [2.707, 0.229, 22.398], [0.958, 6.592, 22.108], [9.708, 0.229, 22.396], [6.208, 1.668, 23.922], [6.207, 4.11, 23.874], [1.085, 7.706, 18.12], [2.611, 5.631, 16.373], [7.958, 2.814, 23.498], [4.458, 1.342, 22.108], [2.678, 7.916, 20.06], [4.458, 6.591, 22.111], [7.956, 4.065, 21.914], [2.705, 4.109, 23.874], [7.888, 3.917, 19.792], [9.708, 5.478, 22.398], [7.94, 9.164, 19.764], [7.854, 7.964, 17.871], [5.977, 7.014, 16.446], [2.953, 1.072, 18.166], [4.441, 3.729, 19.77], [9.707, 4.107, 23.871], [2.828, -0.028, 20.097], [9.646, 1.237, 18.496], [6.208, 9.36, 23.871], [0.926, 3.856, 19.953], [1.234, 4.084, 16.47], [4.458, 2.814, 23.499], [4.423, 9.081, 16.423], [9.684, 5.212, 20.201], [10.602, 0.027, 13.296], [2.515, 1.147, 14.956], [1.371, 4.265, 14.45], [10.265, 2.491, 16.954], [7.49, 5.805, 14.025], [9.714, 6.479, 18.136], [9.03, 2.653, 11.148], [2.873, -0.134, 16.496], [9.217, 3.8, 14.162], [3.412, 5.734, 14.24], [1.106, 5.003, 18.321], [4.435, 10.266, 14.425], [7.067, 4.62, 15.605], [9.662, 8.019, 19.78], [6.256, 2.711, 20.119], [9.852, 5.02, 16.464], [6.938, 0.25, 14.22], [6.268, 1.272, 18.692], [3.079, 1.883, 13.193], [0.908, 0.215, 18.371]]}, "run_times": ["melt and quench of 2 cells with the learned potential PET-MAD, 64 runs (166 atoms): 2,159 to 4,455 s each on 4 vCPUs (AMD EPYC, Intel Xeon).", "r²SCAN relaxation, 127 runs (166 atoms): 387 to 5,953 s each on 16 vCPUs (AMD EPYC, Intel Xeon).", "HSE06 single point, 4 runs (166 atoms): 468 to 1,099 s each on 16 vCPUs (AMD EPYC, Intel Xeon)."]}